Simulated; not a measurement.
{"formula": "Rb2VBr6", "space_group": "Immm", "property": "magnetic ground state among collinear orders", "method": {"name": "r²SCAN+U+rVV10 (U = 1 eV on V)", "program": "dft", "known_error": "On oxides and halides with a U in our tests, it told rightly whether a magnet has a net moment or is an antiferromagnet in 158 of 184, missed measured ordered moments by 0.3 μB on average, and gave an order to 10 of 11 that really have none. Its competing phases and elements may have used any of our builds. Put on one zero, their energies agreed within 0.13 meV per atom in nine of ten, but about one magnetic run in fifty ended in another state."}, "notes": ["The moments are spins alone, and a site's is that within a sphere whose radius is about 0.4 of its atom's shortest bond.", "A label such as Br2 counts that element's sites, in the structure's order.", "In our tests on five chlorides and bromides, the gap in r²SCAN with a U was up to 1.5 eV too narrow.", "A U can give moments to a compound with one d electron that really has none, as it does the metal SrVO₃, and VO₂, whose ions really pair.", "With a U, an order of the d orbitals can distort a crystal far more than it really does."], "caution": "Some of these results are doubtful; see the notes after them.", "values": {"magnetic_order": "ferromagnetic", "kind_of_order_is_decided_in_this_method": false, "net_moment_μB_per_formula_unit": 1.0, "magnetisation_T": 0.042, "site_moments_μB": {"V": 1.08, "Br2": -0.03}, "list_of_orders": [{"order": "parallel spins", "energy_meV_per_magnetic_atom": 0}, {"order": "spins opposed in all of the V–V pairs at 7.22 Å, all at 7.27 Å and half at 7.34 Å", "energy_meV_per_magnetic_atom": 0.3}, {"order": "spins opposed in all of the V–V pairs at 7.22 Å, none at 7.27 Å and half at 7.34 Å", "energy_meV_per_magnetic_atom": 0.3}, {"order": "spins opposed in none of the V–V pairs at 7.22 Å, all at 7.27 Å and half at 7.34 Å", "energy_meV_per_magnetic_atom": 0.5}]}, "structure": {"cell": {"a": 7.223, "b": 7.27, "c": 10.515}, "sites": [["Rb", "4i", 0, 0, 0.2507], ["V", "2b", 0, 0.5, 0.5], ["Br", "4j", 0.5, 0, 0.2381], ["Br", "8n", 0.2585, 0.2415, 0]], "relaxed_in": "r²SCAN+U+rVV10 (U = 1 eV on V)", "starting_structure": "a calculated one, made by putting other elements into a structure from the Materials Project or the Crystallography Open Database and relaxing it with the learned potential PET-OMat"}, "ground_state": {"method": "r²SCAN+U+rVV10", "program": "dft", "energy_above_hull_meV_per_atom": 3}, "notes_on_the_results": {"notes": ["By their coarse meshes of k-points, the list's energies can be several meV off.", "The crystal's structure is within 0.1 Å of space group I4/mmm.", "The crystal's relaxation began in space group Fm-3m with 9 atoms in the primitive cell, and didn't keep that symmetry.", "The magnetic order is undecided, since the lowest states are too close to rank with confidence. One of them has opposed spins and no net moment, and the values are for another. The spins lie 7.2 Å or more apart and hardly couple, so they would be paramagnetic at all but the lowest temperatures.", "This is the lowest state found from six collinear starts. The list's distances and energies, per V, are from rougher runs with fewer k-points, on the structure relaxed from parallel spins. With the full k-points, and relaxed only where that promised a gain, the best other state lies 0.4 meV per V higher. The gap depends on the order: in r²SCAN+U+rVV10 and on the same k-points, another state, with opposed spins and no net moment, has a gap that is 0.20 eV wider. The list leaves out further states, from +1.1 up.", "The electrons with a U may settle in several states, and this is the lowest that a search found in this cell. The orbitals with a U have less symmetry than the starting structure, and the atoms were free to follow. A run that starts from free atoms' orbitals, with high parallel spins, ends instead in a metal. That lies 41 meV per atom above the lowest state that a search of the orbitals finds, with both on a starting guess that a learned potential had relaxed and DFT hadn't."]}}